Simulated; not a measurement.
{"title": "Selective deposition: H₂ [hydrogen] on what Mo(cht)(CO)₃ [tricarbonyl(cycloheptatriene)molybdenum] leaves on Si(100)-(2×1), with one H on each dimer atom", "notation": "A star marks what is bound to the surface. ·H marks a molecule or ligand that has taken up a hydrogen. cht is cycloheptatriene and CO is carbonyl. Where an atom is called the face's, it may be the fragment's.", "series": [{"series": "Selective deposition: H₂ [hydrogen] on what Mo(cht)(CO)₃ [tricarbonyl(cycloheptatriene)molybdenum] leaves on each surface", "what_changes": "the surface"}, {"series": "Selective deposition: H₂ [hydrogen] on what each precursor leaves on Si(100)-(2×1), with one H on each dimer atom", "what_changes": "the precursor"}, {"series": "Selective deposition: each co-reactant on what Mo(cht)(CO)₃ [tricarbonyl(cycloheptatriene)molybdenum] leaves on Si(100)-(2×1), with one H on each dimer atom", "what_changes": "the co-reactant"}], "method": {"slab": "The slab was cut from the bulk crystal, with 7 atomic layers and an H-capped back. The lowest 2 layers and their H are held. It carries the product of the fastest first reaction that was found, Mo(cht)(CO)₃ → Mo(cht)(CO)₂* + CO. For this record DFT relaxed all but the 32 held atoms of the slab's 100 (MoSi₅₆C₉H₃₂O₂), in a periodic cell of 10.87 by 10.87 Å at 90° (1.18 nm²) that is 30 Å high.", "dft": "Plane-wave PAW DFT, with a cutoff of 540 eV (around which the plane waves fade out), a 2×2 mesh of k-points shifted from Γ by 0.5 and 0.5 of a step, Gaussian smearing of 0.01 eV and a dipole correction. Each gas is one molecule in a box, at the same cutoff. Structures were converged on r²SCAN+rVV10's own forces, to 0.03 eV/Å unless a doubt says otherwise, by our optimiser, in which a learned potential only chooses the next point. Each energy is then a single point with a search for lower electronic states, magnetic ones included. The values in HSE06-D3(BJ), optB88-vdW, rev-vdW-DF2 and ωB97M-V are such single points on r²SCAN+rVV10's structures, and not those methods' own minima or saddles. ωB97M-V was run only where r²SCAN+rVV10 gives the slab a gap of over 1.2 eV in all the states concerned.", "search_for_poses": "The bound state is the lowest unreacted one that the searches for reactions met, so only places near the reacting sites were tried.", "search_for_reactions": "The sorts of reaction were chosen by rule, from the molecule's groups and the face's sites. Each was searched with the potential PET-MAD (PET-MAD-S 1.6, learned from r²SCAN without spin), with D3(BJ) added, from many docked starts at a few sites of each kind, by climbing from half-made bonds and by driving them. A second search with a learned potential proposed further paths. DFT followed the likeliest paths of the likeliest sorts, going by their tops and by how firmly their products are held. A product is its own path's, and a lower one may lie at another site. A saddle has a negative curvature in DFT, and was followed down on both sides. No barrier was searched for between the gas, the bound state and a path's own start. A lower path, or another reaction altogether, may exist.", "warnings": "The optimiser's points go through the program's interface for dynamics, which can warn of a trajectory's energy whenever the search jumps to an unrelated structure. A real change of electronic state at a given structure shows against its single point, and is then listed as a doubt.", "states": "All of these are r²SCAN+rVV10's, unless a key names another method. An atom's number is its place in the cell, and a bonded neighbour is any atom within about 1.3 times the sum of the covalent radii, which at a saddle can be a mere contact. Energies count from the surface before the step, with any arriving gas far away. An imaginary wavenumber is from DFT's curvature along a direction that the optimiser's model gave, so its size is a lower limit. Bader's charges are left out where their basins were doubtful, and on a slab with covalent bonds between like atoms, where their signs can mislead. Löwdin's are on another scale, and are too positive by the electrons that their orbitals miss, as their mean shows. A slab's gap and edges are those of the whole thin slab at its k-points, surface states and underside included, so they aren't the material's own. Those points omit Γ, so they can overstate even the slab's gap, and serve only to compare states. Where a molecule has no bound empty level, its LUMO is a state of its box. The dipole is the whole cell's, and is positive where its positive end is on top. Lists of vibrations hold the other atoms still, and so can give a smaller imaginary one. Positions are those of the molecule and the atoms that hold it, with the vacuum along +z."}, "known_errors": ["This method's transition states missed our check against measurements: r²SCAN+rVV10 put 18 of 19, mostly of small molecules on silicon and metals, lower against the gas than experiments do, and was off by 0.38 eV on average (76% of their mean size, or 3.7 decades in a rate at 250 °C), and rev-vdW-DF2 by 0.30 eV (59%). A second check judged r²SCAN+rVV10's mean errors by pass marks that we fixed beforehand. Its measurements are mostly of small molecules, and its desorptions mostly of weakly bound ones, near 200 K. The 55 free-energy barriers to desorption from metals were 22% off, mostly too high, which passes, but is no better than guessing one value for all (rev-vdW-DF2 was 30% off, mostly too low, and misses). Without Au and Ag r²SCAN+rVV10's error is 32%, which would miss. The 31 on bare oxides and graphite were 18% off, which passes (rev-vdW-DF2 was 29% off, and misses). The 20 prefactors of desorption were 1.5 decades off, mostly too high, which only just passes, but is no better than guessing one value for all. The 16 free-energy barriers to a first reaction on metals were 26% off, mostly too low, which misses (rev-vdW-DF2 was 26% off, mostly too low, and misses). The 14 free-energy barriers to a layer's decomposition on metals were 51% off, mostly too high, which misses, and is no better than guessing one value for all (rev-vdW-DF2 was 50% off, and misses). The worst was four times too high, in a perfect layer that left its fragments no free site, and 3 more layers gave no value. The 10 chances that a precursor reacts at a collision were 4.2 decades off, too high in 8, which misses, and is no better than guessing one value for all (rev-vdW-DF2 was 4.0 decades off, too high in 8, and misses). About half of those references are our estimates from the dose that saturates a face, whereas the calculation is for its best site. The 12 chances that H₂ or CH₄ reacts at a collision with a metal were 1.6 decades off, too high in 12, which passes (rev-vdW-DF2 was 1.0 decades off, too high in 10, and passes). The 43 full layers' densities were 27% off, which misses. On metals the outcome was right for 42 of 43 molecules that react on heating, and 18 of 27 that leave whole, which misses. Another 5 of its slowest cases hadn't ended. No rate was checked for a precursor of Mo, Ru or Hf, on a native oxide, or for any precursor on a layer.", "In r²SCAN+rVV10, 39 bound states moved by 0.02 eV on average (1% of the binding), and by 0.2 eV at most. The tops of 34 fastest reactions moved by 0.11 eV (11% of the barrier): four were lower by 0.1 to 0.5 eV, and three were higher, the worst by 0.8 and 1.2 eV. Once a slower reaction's top fell by 0.5 eV, which made it the fastest. Both searches share their potentials and their rules for sites, so they can miss the same path.", "Outside the rates, energies are electronic ones, extrapolated to no smearing, with no zero-point, thermal or entropy terms and no spin–orbit coupling. They hold for this slab and coverage, and the slab's size wasn't varied for this case.", "The face is one ideal slab, without steps, defects or impurities other than any that its description names, and it carries one such molecule in each cell.", "These are calculated steps on ideal slabs, and no forecast of whether or where a film grows, even where the methods agree. A rule that we built on such steps called 22 of 50 published cases of selective deposition rightly (44%), where always saying “no selectivity” gets 25.", "Our H-terminated Si(100) is taken to keep all its H, but a dimer's loss of H₂ costs only 2.2 eV on average in r²SCAN+rVV10. So a hot face has some bare dimers, whose reactions are left out, and can outweigh those that are given."], "doubts": ["This is the flat monohydride, whereas a wafer that was last cleaned in HF is rougher and richer in H."], "binding": {"value": {"quantity": "adsorption energy, which is negative where it binds. With its sign turned it's the barrier to desorption, if none lies in the way of adsorption", "eV": {"r²SCAN+rVV10": -0.06, "HSE06-D3(BJ)": -0.07, "optB88-vdW": -0.08, "rev-vdW-DF2": -0.06}, "agreement": "The slab's 4 methods with dispersion agree on the sign, and span 0.02 eV, about a value near zero."}, "held_by": "no bond or hydrogen bond, going by distances", "shortest_distances_Å": {"its H to the face's C": 2.99}, "states": {"the surface alone": {"bonded_neighbours_Å": {"H79": "Si55 1.50", "C99": "O100 1.16, Mo81 1.96"}, "loewdin_charges_e": {"H79": -0.09, "C99": 0.2, "mean of all atoms": 0.04}, "gap_eV": {"r²SCAN+rVV10": 1.65, "HSE06-D3(BJ)": 2.08}, "band_edges_from_the_vacuum_eV": {"r²SCAN+rVV10": {"highest_filled": -4.29, "lowest_empty": -2.64}, "HSE06-D3(BJ)": {"highest_filled": -4.54, "lowest_empty": -2.45}}, "dipole_e_Å": 0.65}, "the free molecule": {"bonded_neighbours_Å": {"H101": "H102 0.74"}, "loewdin_charges_e": {"H101": 0.04, "mean of all atoms": 0.04}, "homo_lumo_gap_eV": {"r²SCAN+rVV10": 10.91, "HSE06-D3(BJ)": 11.49}}, "the bound molecule": {"bonded_neighbours_Å": {"H79": "Si55 1.49", "C99": "O100 1.16, Mo81 1.94", "H101": "H102 0.74"}, "loewdin_charges_e": {"H79": -0.06, "C99": 0.19, "H101": 0.03, "mean of all atoms": 0.04}, "gap_eV": {"r²SCAN+rVV10": 1.65, "HSE06-D3(BJ)": 2.08}, "dipole_e_Å": 0.63}}, "vibrations": {"method": "r²SCAN+rVV10, harmonic, with imaginary wavenumbers written as negative", "moving_atoms": "H2", "zero_point_energy_less_the_reactants_eV": 0.04, "wavenumbers_per_cm": [4389, 208, 142, 136, 112, 72]}, "positions_Å": "Si55 8.66 -0.54 14.95; H79 8.27 -0.22 16.35; Mo81 10.71 2.80 17.63; C99 10.92 0.87 17.60; O100 11.06 -0.28 17.64; H101 8.35 0.18 18.95; H102 7.89 0.11 19.53"}, "reactions": [{"sort": "transfer of its hydrogen to the fragment's cht", "equation": "Mo(cht)(CO)₂* + H₂ → MoH(CO)₂(cht·H)*, and then MoC₉H₁₀O₂ leaves to the gas (path 1 of 2)", "reacting_bonds": {"where_the_path's_search_began": "with its hydrogen going to a CH bonded to two C and one Mo", "bonds_to_form": ["H102–C88", "Mo81–H101"], "bonds_to_break": ["H101–H102"], "bonds_free_to_break_or_stay": ["Mo81–C88"]}, "outcome": "Two saddles were found on the path. The by-product was then taken away and the rest relaxed by DFT, with no saddle for its leaving searched for.", "doubts": ["Some of these results are doubtful; see the notes after them."], "values": [{"quantity": "barrier, from the bound molecule to the highest saddle", "eV": {"r²SCAN+rVV10": 1.13, "HSE06-D3(BJ)": 1.25, "optB88-vdW": 1.09, "rev-vdW-DF2": 1.14}, "agreement": "The slab's 4 methods with dispersion span 0.16 eV, or 14% of r²SCAN+rVV10's value."}, {"quantity": "energy of the highest saddle, from the reactants apart", "eV": {"r²SCAN+rVV10": 1.07, "HSE06-D3(BJ)": 1.18, "optB88-vdW": 1.01, "rev-vdW-DF2": 1.08, "ωB97M-V": 1.3}, "agreement": "The slab's 5 methods with dispersion agree on the sign, and span 0.29 eV, or 27% of r²SCAN+rVV10's value."}, {"quantity": "reaction energy with all the products on the surface, from the reactants apart", "eV": {"r²SCAN+rVV10": 0.46, "HSE06-D3(BJ)": 0.5, "optB88-vdW": 0.48, "rev-vdW-DF2": 0.5, "ωB97M-V": 0.36}, "agreement": "The slab's 5 methods with dispersion agree on the sign, and span 0.14 eV, or 30% of r²SCAN+rVV10's value."}, {"quantity": "reaction energy with the by-product in the gas, from the reactants apart", "eV": {"r²SCAN+rVV10": 0.99, "HSE06-D3(BJ)": 1.15, "optB88-vdW": 1.16, "rev-vdW-DF2": 1.01, "ωB97M-V": 0.99}, "agreement": "The slab's 5 methods with dispersion agree on the sign, and span 0.17 eV, or 17% of r²SCAN+rVV10's value."}, {"quantity": "desorption energy of the by-product, which includes the surface's relaxation afterwards, with no barrier searched for", "eV": {"r²SCAN+rVV10": 0.53, "HSE06-D3(BJ)": 0.65, "optB88-vdW": 0.68, "rev-vdW-DF2": 0.5, "ωB97M-V": 0.63}, "agreement": "The slab's 5 methods with dispersion agree on the sign, and span 0.18 eV, or 34% of r²SCAN+rVV10's value."}], "notes": ["Where two minima follow each other on the path, the saddle between them wasn't located. They can differ in conformation or in bonding."], "states": [{"state": "the path's start", "is": "a minimum", "energy_eV": 0.26, "lengths_Å": {"H102–C88": 3.31, "Mo81–H101": 4.24, "H101–H102": 0.74, "Mo81–C88": 2.35}}, {"state": "saddle 1", "is": "a saddle", "energy_eV": 1.07, "lengths_Å": {"H102–C88": 2.75, "Mo81–H101": 2.54, "H101–H102": 0.75, "Mo81–C88": 2.4}, "angles_deg": {"H101–H102–C88": 102, "Mo81–C88–H102": 56, "H102–H101–Mo81": 75, "C88–Mo81–H101": 74}, "imaginary_wavenumber_per_cm": 198, "bonded_neighbours_Å": {"Mo81": "H80 1.71, C99 1.92, C97 1.94, C83 2.37, C88 2.40, C84 2.64, C87 2.68, Si56 2.61", "C88": "H96 1.08, C87 1.38, C82 1.52, Mo81 2.40", "H101": "H102 0.75", "H102": "H101 0.75"}, "loewdin_charges_e": {"Mo81": 0.48, "C88": -0.2, "H101": 0.04, "H102": 0.04, "mean of all atoms": 0.04}, "gap_eV": {"r²SCAN+rVV10": 1.49, "HSE06-D3(BJ)": 2.0}, "dipole_e_Å": 0.78, "other_bonds_since_the_reactants": "Mo81–C85 and Mo81–C86 parted"}, {"state": "intermediate 1", "is": "a minimum", "energy_eV": 0.89, "lengths_Å": {"H102–C88": 2.49, "Mo81–H101": 1.9, "H101–H102": 0.82, "Mo81–C88": 2.48}, "other_bonds_since_the_reactants": "Mo81–H102 formed, and Mo81–C85 and Mo81–C86 parted"}, {"state": "intermediate 2", "is": "a minimum", "energy_eV": 0.17, "lengths_Å": {"H102–C88": 2.76, "Mo81–H101": 1.84, "H101–H102": 0.87, "Mo81–C88": 2.45}, "other_bonds_since_the_reactants": "Mo81–H102 formed, and Si56–Mo81 and H80–Mo81 parted"}, {"state": "saddle 2", "is": "a saddle", "energy_eV": 0.78, "lengths_Å": {"H102–C88": 1.63, "Mo81–H101": 1.73, "H101–H102": 1.8, "Mo81–C88": 2.37}, "angles_deg": {"H101–H102–C88": 147, "Mo81–C88–H102": 47, "H102–H101–Mo81": 58, "C88–Mo81–H101": 106}, "imaginary_wavenumber_per_cm": 770, "bonded_neighbours_Å": {"Mo81": "H102 1.73, H101 1.73, 8 C at 1.97 to 2.46", "C88": "H96 1.08, C87 1.42, C82 1.52, Mo81 2.37", "H101": "Mo81 1.73", "H102": "Mo81 1.73"}, "loewdin_charges_e": {"Mo81": 0.48, "C88": -0.16, "H101": -0.11, "H102": 0.05, "mean of all atoms": 0.04}, "gap_eV": {"r²SCAN+rVV10": 1.68, "HSE06-D3(BJ)": 2.11}, "dipole_e_Å": 0.51, "other_bonds_since_the_reactants": "Si56–Mo81 and H80–Mo81 parted"}, {"state": "the path's end", "is": "a minimum", "energy_eV": 0.46, "lengths_Å": {"H102–C88": 1.15, "Mo81–H101": 1.73, "H101–H102": 2.23, "Mo81–C88": 2.44}, "bonded_neighbours_Å": {"Mo81": "H101 1.73, H102 2.06, 8 C at 1.95 to 2.48", "C88": "H96 1.09, H102 1.15, C87 1.49, C82 1.53, Mo81 2.44", "H101": "Mo81 1.73", "H102": "C88 1.15, Mo81 2.06"}, "loewdin_charges_e": {"Mo81": 0.54, "C88": -0.25, "H101": -0.22, "H102": 0.17, "mean of all atoms": 0.04}, "gap_eV": {"r²SCAN+rVV10": 1.68, "HSE06-D3(BJ)": 2.11}, "dipole_e_Å": 0.54, "other_bonds_since_the_reactants": "Mo81–H102 formed, and Si56–Mo81 and H80–Mo81 parted"}, {"state": "the product without its by-product", "loewdin_charges_e": {"mean of all atoms": 0.04}, "gap_eV": {"r²SCAN+rVV10": 1.69, "HSE06-D3(BJ)": 2.12}, "dipole_e_Å": 0.04}], "vibrations_at_its_top": {"method": "r²SCAN+rVV10, harmonic, with imaginary wavenumbers written as negative", "moving_atoms": "H3Mo", "zero_point_energy_less_the_reactants_eV": 0.07, "wavenumbers_per_cm": [4226, 1841, 950, 645, 466, 419, 308, 301, 275, 243, 206, -181]}, "positions_Å": {"saddle 1": "Mo81 10.80 2.86 17.61; C82 9.53 3.06 20.21; C87 10.23 0.84 19.27; C88 10.59 2.04 19.86; H96 11.58 2.11 20.31; H101 11.36 4.83 19.11; H102 11.93 4.35 19.21"}, "notes_on_the_results": {"doubts": ["Its by-product was taken away and the rest relaxed. A short scan of any bond that held it met nothing harder than the reaction itself, but no saddle was searched for, so the rate is an upper limit."]}}, {"sort": "transfer of its hydrogen to the fragment's cht", "equation": "Mo(cht)(CO)₂* + H₂ → MoH(CO)₂(cht·H)*, and then MoC₉H₁₀O₂ leaves to the gas (path 2 of 2)", "reacting_bonds": {"where_the_path's_search_began": "with its hydrogen going to a CH bonded to two C and one Mo", "bonds_to_form": ["H102–C88", "Mo81–H101"], "bonds_to_break": ["H101–H102"], "bonds_free_to_break_or_stay": ["Mo81–C88"]}, "outcome": "Two saddles were found on the path. The by-product was then taken away and the rest relaxed by DFT, with no saddle for its leaving searched for.", "doubts": ["Some of these results are doubtful; see the notes after them."], "values": [{"quantity": "barrier, from the bound molecule to the highest saddle", "eV": {"r²SCAN+rVV10": 1.61, "HSE06-D3(BJ)": 1.71, "optB88-vdW": 1.51, "rev-vdW-DF2": 1.55}, "agreement": "The slab's 4 methods with dispersion span 0.20 eV, or 12% of r²SCAN+rVV10's value."}, {"quantity": "energy of the highest saddle, from the reactants apart", "eV": {"r²SCAN+rVV10": 1.55, "HSE06-D3(BJ)": 1.63, "optB88-vdW": 1.43, "rev-vdW-DF2": 1.49}, "agreement": "The slab's 4 methods with dispersion agree on the sign, and span 0.20 eV, or 13% of r²SCAN+rVV10's value."}, {"quantity": "reaction energy with all the products on the surface, from the reactants apart", "eV": {"r²SCAN+rVV10": 0.4, "HSE06-D3(BJ)": 0.44, "optB88-vdW": 0.42, "rev-vdW-DF2": 0.45}, "agreement": "The slab's 4 methods with dispersion agree on the sign, and span 0.05 eV, or 12% of r²SCAN+rVV10's value."}, {"quantity": "reaction energy with the by-product in the gas, from the reactants apart", "eV": {"r²SCAN+rVV10": 1.0, "HSE06-D3(BJ)": 1.15, "optB88-vdW": 1.16, "rev-vdW-DF2": 1.01}, "agreement": "The slab's 4 methods with dispersion agree on the sign, and span 0.16 eV, or 16% of r²SCAN+rVV10's value."}, {"quantity": "desorption energy of the by-product, which includes the surface's relaxation afterwards, with no barrier searched for", "eV": {"r²SCAN+rVV10": 0.59, "HSE06-D3(BJ)": 0.72, "optB88-vdW": 0.74, "rev-vdW-DF2": 0.56}, "agreement": "The slab's 4 methods with dispersion agree on the sign, and span 0.18 eV, or 31% of r²SCAN+rVV10's value."}], "states": [{"state": "saddle 1", "is": "a saddle", "energy_eV": 1.55, "lengths_Å": {"H102–C88": 3.76, "Mo81–H101": 2.47, "H101–H102": 0.76, "Mo81–C88": 2.51}, "angles_deg": {"H101–H102–C88": 128, "Mo81–C88–H102": 39, "H102–H101–Mo81": 75, "C88–Mo81–H101": 118}, "imaginary_wavenumber_per_cm": 364, "bonded_neighbours_Å": {"Mo81": "8 C at 1.98 to 2.51", "C88": "H96 1.08, C87 1.38, C82 1.51, Mo81 2.51", "H101": "H102 0.76", "H102": "H101 0.76"}, "loewdin_charges_e": {"Mo81": 0.6, "C88": -0.21, "H101": 0.05, "H102": 0.04, "mean of all atoms": 0.04}, "gap_eV": {"r²SCAN+rVV10": 1.13, "HSE06-D3(BJ)": 1.62}, "dipole_e_Å": 0.22, "other_bonds_since_the_reactants": "Si56–Mo81 and H80–Mo81 parted"}, {"state": "the path's end", "is": "a minimum", "energy_eV": 0.4, "lengths_Å": {"H102–C88": 1.15, "Mo81–H101": 1.73, "H101–H102": 2.21, "Mo81–C88": 2.44}, "bonded_neighbours_Å": {"Mo81": "H101 1.73, H102 2.07, 8 C at 1.95 to 2.48", "C88": "H96 1.09, H102 1.15, C87 1.49, C82 1.53, Mo81 2.44", "H101": "Mo81 1.73", "H102": "C88 1.15, Mo81 2.07"}, "loewdin_charges_e": {"Mo81": 0.54, "C88": -0.25, "H101": -0.21, "H102": 0.17, "mean of all atoms": 0.04}, "gap_eV": {"r²SCAN+rVV10": 1.65, "HSE06-D3(BJ)": 2.11}, "dipole_e_Å": 0.33, "other_bonds_since_the_reactants": "Mo81–H102 formed, and Si56–Mo81 and H80–Mo81 parted"}, {"state": "the product without its by-product", "loewdin_charges_e": {"mean of all atoms": 0.04}, "gap_eV": {"r²SCAN+rVV10": 1.69, "HSE06-D3(BJ)": 2.12}, "dipole_e_Å": 0.04}], "notes_on_the_results": {"doubts": ["Its by-product was taken away and the rest relaxed. A short scan of any bond that held it met nothing harder than the reaction itself, but no saddle was searched for, so the rate is an upper limit."]}}, {"sort": "displacement of the fragment's CO", "equation": "Mo(cht)(CO)₂* + H₂ → Mo(cht)(CO)(H₂)* + CO", "reacting_bonds": {"where_the_path's_search_began": "at the grafted Mo", "bonds_to_form": ["Mo81–H102"], "bonds_to_break": ["Mo81–C97"], "pairs_that_the_search_drew_together": ["Mo81–H101"], "bonds_free_to_break_or_stay": ["H101–H102"]}, "outcome": "Two saddles were found on the path.", "doubts": ["Some of these results are doubtful; see the notes after them."], "values": [{"quantity": "barrier, from the bound molecule to the highest saddle", "eV": {"r²SCAN+rVV10": 1.84, "HSE06-D3(BJ)": 1.87, "optB88-vdW": 1.87, "rev-vdW-DF2": 1.86}, "agreement": "The slab's 4 methods with dispersion span 0.03 eV, or 2% of r²SCAN+rVV10's value."}, {"quantity": "energy of the highest saddle, from the reactants apart", "eV": {"r²SCAN+rVV10": 1.79, "HSE06-D3(BJ)": 1.8, "optB88-vdW": 1.79, "rev-vdW-DF2": 1.8}, "agreement": "The slab's 4 methods with dispersion agree on the sign, and span 0.01 eV, or 1% of r²SCAN+rVV10's value."}, {"quantity": "reaction energy with all the products on the surface, from the reactants apart", "eV": {"r²SCAN+rVV10": 1.18, "HSE06-D3(BJ)": 0.96, "optB88-vdW": 1.19, "rev-vdW-DF2": 1.2}, "agreement": "The slab's 4 methods with dispersion agree on the sign, and span 0.24 eV, or 20% of r²SCAN+rVV10's value."}, {"quantity": "reaction energy with the by-product in the gas, from the reactants apart", "eV": {"r²SCAN+rVV10": 1.34, "HSE06-D3(BJ)": 1.16, "optB88-vdW": 1.41, "rev-vdW-DF2": 1.35}, "agreement": "The slab's 4 methods with dispersion agree on the sign, and span 0.25 eV, or 19% of r²SCAN+rVV10's value."}, {"quantity": "desorption energy of the by-product, which includes the surface's relaxation afterwards, with no barrier searched for", "eV": {"r²SCAN+rVV10": 0.16, "HSE06-D3(BJ)": 0.2, "optB88-vdW": 0.22, "rev-vdW-DF2": 0.15}, "agreement": "The slab's 4 methods with dispersion agree on the sign, and span 0.07 eV, or 44% of r²SCAN+rVV10's value."}], "notes": ["Where two minima follow each other on the path, the saddle between them wasn't located. They can differ in conformation or in bonding."], "states": [{"state": "saddle 1", "is": "a saddle", "energy_eV": 1.79, "lengths_Å": {"Mo81–H102": 3.27, "Mo81–C97": 2.15, "Mo81–H101": 3.2, "H101–H102": 0.75}, "angles_deg": {"C97–Mo81–H102": 70, "H101–H102–Mo81": 78}, "imaginary_wavenumber_per_cm": 182, "bonded_neighbours_Å": {"Mo81": "H80 1.71, C99 1.95, C97 2.15, C84 2.22, C83 2.26, C88 2.42, C87 2.44, Si56 2.56", "C97": "O98 1.14, Mo81 2.15", "H101": "H102 0.75", "H102": "H101 0.75"}, "loewdin_charges_e": {"Mo81": 0.55, "C97": 0.19, "H101": 0.03, "H102": 0.03, "mean of all atoms": 0.04}, "gap_eV": {"r²SCAN+rVV10": 1.1, "HSE06-D3(BJ)": 1.7}, "dipole_e_Å": 0.8, "other_bonds_since_the_reactants": "Mo81–C86 parted"}, {"state": "the path's end", "is": "a minimum", "energy_eV": 1.18, "lengths_Å": {"Mo81–H102": 1.82, "Mo81–C97": 5.6, "Mo81–H101": 1.8, "H101–H102": 0.88}, "bonded_neighbours_Å": {"Mo81": "H80 1.75, H101 1.80, H102 1.82, C99 1.97, C83 2.30, C84 2.30, C85 2.34, C86 2.36, C87 2.38, C88 2.42, Si56 2.57", "C97": "O98 1.13", "H101": "H102 0.88, Mo81 1.80", "H102": "H101 0.88, Mo81 1.82"}, "loewdin_charges_e": {"Mo81": 0.45, "C97": 0.25, "H101": 0.06, "H102": 0.04, "mean of all atoms": 0.04}, "gap_eV": {"r²SCAN+rVV10": 1.63, "HSE06-D3(BJ)": 2.07}, "dipole_e_Å": 0.6}, {"state": "the surface after the step", "is": "a minimum", "lengths_Å": {"Mo81–H102": 1.82, "Mo81–H101": 1.8, "H101–H102": 0.88}, "bonded_neighbours_Å": {"Mo81": "H80 1.76, H101 1.80, H102 1.82, C99 1.97, C83 2.30, C84 2.30, C85 2.34, C86 2.36, C87 2.38, C88 2.42, Si56 2.57", "H101": "H102 0.88, Mo81 1.80", "H102": "H101 0.88, Mo81 1.82"}, "loewdin_charges_e": {"Mo81": 0.45, "H101": 0.06, "H102": 0.04, "mean of all atoms": 0.04}, "gap_eV": {"r²SCAN+rVV10": 1.63, "HSE06-D3(BJ)": 2.08}, "band_edges_from_the_vacuum_eV": {"r²SCAN+rVV10": {"highest_filled": -4.32, "lowest_empty": -2.69}, "HSE06-D3(BJ)": {"highest_filled": -4.59, "lowest_empty": -2.52}}, "dipole_e_Å": 0.62}], "notes_on_the_results": {"doubts": ["At saddle 1 none of the step's own bonds is clearly forming or breaking: each is either well beyond a bond's length or little changed by the unstable mode, in which Mo81 moves most. So it's either a very loose saddle or that of another motion on the way, such as a group's turning. Values that rest on it are this path's, and a better path may lie lower."]}}], "rates": {"about": "Rates are by transition-state theory, from each named method's energies on r²SCAN+rVV10's structures, with a value for each temperature. The spread is the range of the methods' logarithms. rev-vdW-DF2 and optB88-vdW are close kin, so their agreement shows little. Gases are ideal, with their translation, rigid rotation, symmetry number and spin. Calculated vibrations are r²SCAN+rVV10's harmonic ones, of the whole molecule and of the surface's light atoms that it engages. A small imaginary one counts as real, and any under 50 cm⁻¹ is raised to that. Estimated vibrations come from a rule of ours, which turns a gas's rigid motions into soft vibrations and is fitted to calculated ones, so their prefactors are only typical ones. On 919 calculated states, most of them outside that fit, it misses the free energy's thermal part by 12% on average (about 13-fold in a rate at 280 °C), and by far more with bulky ligands, so it's shifted to match a like calculated state where there is one. Where H₂ meets a precursor's fragment, the estimate for a top or an added product is instead the median of the like calculated ones, which misses those by 7% on average. Every site is taken to cover 0.2 nm², to match the calculated one, to ignore its neighbours and to trap each molecule that strikes it while it's empty. Desorption follows from that by detailed balance. “At once” marks a constant over kT/h, about 10¹³ s⁻¹, where this theory fails and no spread is given. A reaction's rate is how fast an unreacted site is converted for good, if that were its only reaction. A product can fall back until its by-product leaves, or until a further step uses it up, which is assumed to take a second. Only the time that a site spends unreacted is counted, so a rate can exceed that step's. The rate includes the wait for a molecule, so it can't exceed the collisions, and methods that all reach that limit may still differ on the barrier. Tunnelling, other conformers and a weakly bound molecule's free gliding are left out, so the spread isn't the whole error. These are single steps on an ideal face, and not rates of growth.", "celsius": [150, 250, 350, 450], "gas_pressure_Pa": 10, "log10_collisions_with_a_site_per_second": [5.3, 5.2, 5.2, 5.1], "the_whole_molecule": {"vibrations": "calculated", "entropy_of_adsorption_J_per_mol_K_at_250_C_and_1_bar": -61, "desorption": {"log10_prefactor_per_second_at_250_C": 12.2, "log10_rate_constant_per_second": {"r²SCAN+rVV10": [12.6, 12.5, 12.4, 12.4], "rev-vdW-DF2": [12.5, 12.5, 12.4, 12.4], "optB88-vdW": [12.3, 12.3, 12.3, 12.2], "HSE06-D3(BJ)": [12.4, 12.3, 12.3, 12.3], "spread": [0.3, 0.2, 0.1, 0.2]}}, "log10_share_of_sites_taken_if_it_did_not_react": {"r²SCAN+rVV10": [-7.3, -7.3, -7.3, -7.2], "rev-vdW-DF2": [-7.3, -7.3, -7.2, -7.2], "optB88-vdW": [-7.0, -7.1, -7.1, -7.1], "HSE06-D3(BJ)": [-7.1, -7.1, -7.1, -7.1], "spread": [0.3, 0.2, 0.2, 0.1]}}, "reactions": [{"equation": "Mo(cht)(CO)₂* + H₂ → MoH(CO)₂(cht·H)*, and then MoC₉H₁₀O₂ leaves to the gas (path 1 of 2)", "vibrations": "calculated and estimated", "over_its_transition_state_from_the_bound_molecule": {"log10_prefactor_per_second_at_250_C": 11.0, "arrhenius_activation_energy_eV_at_250_C": {"r²SCAN+rVV10": 1.13, "rev-vdW-DF2": 1.14, "optB88-vdW": 1.09, "HSE06-D3(BJ)": 1.26}, "log10_rate_constant_per_second": {"r²SCAN+rVV10": [-2.5, 0.1, 1.9, 3.1], "rev-vdW-DF2": [-2.7, -0.1, 1.7, 3.0], "optB88-vdW": [-2.0, 0.5, 2.1, 3.4], "HSE06-D3(BJ)": [-4.0, -1.1, 0.8, 2.2], "spread": [2.0, 1.6, 1.3, 1.2]}}, "log10_reverse_rate_constant_per_second": {"r²SCAN+rVV10": [8.0, 9.2, 10.1, 10.7], "rev-vdW-DF2": [8.4, 9.5, 10.3, 10.9], "optB88-vdW": [8.9, 9.9, 10.7, 11.2], "HSE06-D3(BJ)": [7.1, 8.5, 9.5, 10.2], "ωB97M-V": [4.1, 6.0, 7.4, 8.4], "spread": [4.8, 3.9, 3.3, 2.8]}, "desorption_of_its_by_product": {"log10_rate_constant_per_second": {"r²SCAN+rVV10": ["at once", "at once", "at once", "at once"], "rev-vdW-DF2": ["at once", "at once", "at once", "at once"], "optB88-vdW": [11.7, 12.9, "at once", "at once"], "HSE06-D3(BJ)": [12.1, "at once", "at once", "at once"], "ωB97M-V": [12.4, "at once", "at once", "at once"]}}, "log10_chance_that_a_colliding_molecule_reacts_before_it_leaves": {"r²SCAN+rVV10": [-15.0, -12.4, -10.6, -9.3], "rev-vdW-DF2": [-15.2, -12.5, -10.7, -9.4], "optB88-vdW": [-14.3, -11.8, -10.1, -8.9], "HSE06-D3(BJ)": [-16.4, -13.5, -11.5, -10.1], "spread": [2.1, 1.7, 1.4, 1.2]}, "log10_rate_per_site_per_second_if_it_were_the_only_reaction": {"r²SCAN+rVV10": [-9.8, -7.2, -5.4, -4.1], "rev-vdW-DF2": [-9.9, -7.3, -5.5, -4.2], "optB88-vdW": [-9.1, -6.6, -4.9, -3.7], "HSE06-D3(BJ)": [-11.1, -8.3, -6.3, -4.9], "spread": [2.0, 1.7, 1.4, 1.2]}}, {"equation": "Mo(cht)(CO)₂* + H₂ → MoH(CO)₂(cht·H)*, and then MoC₉H₁₀O₂ leaves to the gas (path 2 of 2)", "vibrations": "calculated", "over_its_transition_state_from_the_bound_molecule": {"log10_prefactor_per_second_at_250_C": 10.9, "log10_rate_constant_per_second": {"r²SCAN+rVV10": [-7.9, -4.3, -1.9, -0.1], "rev-vdW-DF2": [-7.3, -3.8, -1.4, 0.3], "optB88-vdW": [-6.8, -3.4, -1.1, 0.6], "HSE06-D3(BJ)": [-9.1, -5.3, -2.7, -0.8], "spread": [2.3, 1.9, 1.6, 1.4]}}, "log10_rate_per_site_per_second_if_it_were_the_only_reaction": {"r²SCAN+rVV10": [-15.3, -11.6, -9.2, -7.3], "rev-vdW-DF2": [-14.6, -11.1, -8.7, -7.0], "optB88-vdW": [-13.8, -10.5, -8.2, -6.5], "HSE06-D3(BJ)": [-16.2, -12.4, -9.8, -7.9], "spread": [2.4, 1.9, 1.6, 1.4]}}, {"equation": "Mo(cht)(CO)₂* + H₂ → Mo(cht)(CO)(H₂)* + CO", "vibrations": "calculated and estimated", "over_its_transition_state_from_the_bound_molecule": {"log10_prefactor_per_second_at_250_C": 12.9, "log10_rate_constant_per_second": {"r²SCAN+rVV10": [-8.7, -4.6, -1.8, 0.2], "rev-vdW-DF2": [-9.0, -4.8, -1.9, 0.1], "optB88-vdW": [-9.0, -4.8, -2.0, 0.1], "HSE06-D3(BJ)": [-9.1, -4.9, -2.0, 0.0], "spread": [0.4, 0.3, 0.2, 0.2]}}, "log10_rate_per_site_per_second_if_it_were_the_only_reaction": {"r²SCAN+rVV10": [-16.0, -11.9, -9.1, -7.0], "rev-vdW-DF2": [-16.2, -12.1, -9.2, -7.1], "optB88-vdW": [-16.0, -11.9, -9.1, -7.0], "HSE06-D3(BJ)": [-16.2, -12.0, -9.2, -7.1], "spread": [0.2, 0.2, 0.1, 0.1]}}]}, "notes_on_the_results": {"doubts": ["The fragment is taken as given. By r²SCAN+rVV10 at 250 °C and 10 Pa it forms at 10^-11.4 s⁻¹ for each site."]}, "run_times": ["r²SCAN+rVV10 relaxation, with the learned potential PET-MAD choosing the steps, 11 runs (80 to 102 atoms): 59 to 713 s each on 16 vCPUs (AMD EPYC, Intel Xeon).", "r²SCAN+rVV10 single point, with a search for lower electronic states, 28 runs (80 to 102 atoms): 126 to 618 s each on 16 vCPUs (AMD EPYC, Intel Xeon).", "r²SCAN+rVV10 relaxation of a molecule in the DFT code, with the learned potential PET-MAD choosing the steps, 5 runs (2 to 22 atoms): 13 to 1,142 s each on 8 vCPUs (AMD EPYC, Intel Xeon).", "r²SCAN+rVV10 single point of a molecule in the DFT code, with a search for lower electronic states, 4 runs (2 to 22 atoms): 18 to 470 s each on 8 vCPUs (AMD EPYC, Intel Xeon).", "search for the step's paths with the learned potential PET-MAD and D3(BJ), 2 runs (102 atoms): 2,837 to 3,494 s each on 16 vCPUs (Intel Xeon).", "first guesses at the step's saddles with the learned potential PET-MAD and D3(BJ), 2 runs (102 atoms): 353 to 389 s each on 16 vCPUs (Intel Xeon).", "searches for saddles and their ends with a learned potential, and not DFT, 6 runs (102 atoms): 13 to 427 s each on one shared H100.", "turning groups about their bonds, with no energies, 2 runs: 2 s each on 4 vCPUs (AMD EPYC).", "checks of the proposed structures with the learned potential PET-MAD and D3(BJ), 2 runs (102 atoms): 329 to 584 s each on 8 vCPUs (AMD EPYC).", "r²SCAN+rVV10 search for saddles and their ends in the DFT code, with the learned potential PET-MAD choosing the steps, 3 runs (102 atoms): 391 to 4,852 s each on 32 vCPUs (AMD EPYC, Intel Xeon).", "anneals by molecular dynamics, and relaxations with a learned potential, and not DFT, 3 runs (100 to 102 atoms): 46 to 59 s each on one shared H100.", "rev-vdW-DF2 single point of a molecule in the DFT code, with a search for lower electronic states, 4 runs (2 to 22 atoms): 10 to 146 s each on 8 vCPUs (AMD EPYC, Intel Xeon).", "optB88-vdW single point of a molecule in the DFT code, with a search for lower electronic states, 4 runs (2 to 22 atoms): 10 to 138 s each on 8 vCPUs (AMD EPYC, Intel Xeon).", "HSE06-D3(BJ) single point of a molecule in the DFT code, with a search for lower electronic states, 2 runs (2 atoms): 9 to 21 s each on 8 vCPUs (AMD EPYC, Intel Xeon).", "ωB97M-V single point of a molecule in the DFT code, with a search for lower electronic states (2 atoms): 25 s on 8 vCPUs (AMD EPYC).", "rev-vdW-DF2 single point, with a search for lower electronic states, 3 runs (80 to 100 atoms): 43 to 150 s each on 16 vCPUs (AMD EPYC, Intel Xeon).", "optB88-vdW single point, with a search for lower electronic states, 3 runs (80 to 100 atoms): 48 to 127 s each on 16 vCPUs (AMD EPYC, Intel Xeon).", "HSE06-D3(BJ) single point, with a search for lower electronic states, 3 runs (80 to 100 atoms): 253 to 1,135 s each on 16 vCPUs (AMD EPYC, Intel Xeon).", "ωB97M-V single point, with a search for lower electronic states, 3 runs (80 to 100 atoms): 1,086 to 3,202 s each on 16 vCPUs (AMD EPYC, Intel Xeon).", "rev-vdW-DF2 single points on 4 structures in the DFT code, with a search for lower electronic states, 2 runs (102 atoms): 271 to 350 s each on 16 vCPUs (AMD EPYC).", "optB88-vdW single points on 4 structures in the DFT code, with a search for lower electronic states, 2 runs (102 atoms): 350 to 717 s each on 16 vCPUs (AMD EPYC, Intel Xeon).", "HSE06-D3(BJ) single points on 4 structures in the DFT code, with a search for lower electronic states, 2 runs (102 atoms): 3,851 to 4,901 s each on 16 vCPUs (Intel Xeon).", "ωB97M-V single points on 4 structures in the DFT code, with a search for lower electronic states (102 atoms): 7,815 s on 16 vCPUs (AMD EPYC).", "r²SCAN+rVV10 search for saddles and their ends in the DFT code, with the learned potential PET-MAD choosing the steps, 4 runs (102 atoms): 904 to 2,725 s each on 16 vCPUs (AMD EPYC, Intel Xeon).", "rev-vdW-DF2 single points on 5 structures in the DFT code, with a search for lower electronic states (102 atoms): 869 s on 16 vCPUs (Intel Xeon).", "optB88-vdW single points on 5 structures in the DFT code, with a search for lower electronic states (102 atoms): 673 s on 16 vCPUs (Intel Xeon).", "HSE06-D3(BJ) single points on 5 structures in the DFT code, with a search for lower electronic states (102 atoms): 2,088 s on 16 vCPUs (AMD EPYC).", "r²SCAN+rVV10 force constants by finite differences in the DFT code, 12 runs (80 to 102 atoms): 121 to 2,820 s each on 16 vCPUs (AMD EPYC, Intel Xeon).", "r²SCAN+rVV10 force constants by finite differences in the DFT code, 3 runs (2 to 22 atoms): 25 to 1,741 s each on 8 vCPUs (AMD EPYC, Intel Xeon).", "HSE06-D3(BJ) single point of a molecule in the DFT code, with a search for lower electronic states, 2 runs (22 atoms): 46 to 131 s each on 16 vCPUs (AMD EPYC, Intel Xeon).", "ωB97M-V single point of a molecule in the DFT code, with a search for lower electronic states, 2 runs (22 atoms): 194 to 298 s each on 16 vCPUs (AMD EPYC, Intel Xeon)."]}